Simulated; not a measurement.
{"formula": "BeAl2O4", "space_group": "Pnma", "property": "relaxed structure and ground state", "method": {"name": "r²SCAN+D3", "program": "dft", "in_general": "The crystal is relaxed with density functional theory in a plane-wave PAW code, using r²SCAN+D3, with spin. That is r²SCAN, a meta-GGA functional, with the D3(BJ) correction for dispersion forces. DFT starts from a learned potential's guess (PET-MAD or PET-OMat) where that lies near the starting structure, and from the starting structure too where the guess goes far. A few collinear magnetic orders are tried wherever a moment survives, and the relaxation keeps the starting symmetry unless such an order lowers it. All this is at 0 K, for perfectly ordered crystals, without zero-point energy, spin–orbit coupling or a Hubbard U. D3 adds an attraction between pairs of atoms, whose strength goes by their elements and their numbers of neighbours. It is used with Becke–Johnson damping and without its three-body term. D4 has one, but its pair terms differ too, since they depend on charges and have other fitted numbers. In the binding between layers, chains or molecules, that difference outweighed the triples in about half of 38 crystals that we compared. For some elements the pairs' strength can change abruptly with the number of neighbours, which put steps of up to 75 meV per atom in the energies of their measured crystals as we scaled the cells. Such steps turned up with Cr, Mn, Fe, Co, Ni, Ge, Mo, Tc, Ru, Pd, In, Sn, W, Re, Tl and Pb, though seldom with some of them."}, "values": {"volume_Å3_per_atom": 8.05, "density_g_per_cm3": 3.74, "formation_energy_eV_per_atom": -3.268, "band_gap_eV": 7.47, "least_direct_gap_eV": 7.47, "magnetic_order": "none"}, "structure": {"cell": {"a": 9.372, "b": 5.456, "c": 4.41}, "sites": [["Be", "4c", 0.0926, 0.25, 0.4326], ["Al", "4a", 0, 0, 0], ["Al", "4c", 0.2725, 0.25, 0.9948], ["O", "4c", 0.0902, 0.25, 0.7864], ["O", "4c", 0.4331, 0.25, 0.241], ["O", "8d", 0.1634, 0.0155, 0.2565]], "relaxed_in": "r²SCAN+D3", "starting_structure": "a measured one from the Crystallography Open Database", "before_relaxation": {"space_group": "Pnma", "cell": {"a": 9.396, "b": 5.471, "c": 4.424}, "sites": [["Be", "4c", 0.0929, 0.25, 0.4333], ["Al", "4a", 0, 0, 0], ["Al", "4c", 0.2731, 0.25, 0.9949], ["O", "4c", 0.0901, 0.25, 0.7874], ["O", "4c", 0.433, 0.25, 0.2422], ["O", "8d", 0.1631, 0.0154, 0.2568]]}}, "measured": ["Measured at 298 K: a = 9.396 Å, b = 5.471 Å and c = 4.424 Å (Hazen and Finger, Physics and Chemistry of Minerals, 1987; COD 9005861). The relaxed volume is 0.8% smaller. In the measured cell, the relaxed fractional coordinates put every atom within 0.01 Å of its measured place."], "notes_on_the_results": {"notes": ["Relaxed BeAl₂O₄: space group Pnma, 28 atoms in the primitive cell, 8.05 Å³ per atom, 3.74 g/cm³", "Neighbours: Be has 4 O (1 at 1.56, 2 at 1.64 and 1 at 1.68 Å) [BeO₄ tetrahedron, angles 98 to 119°]. Al1 has 6 O (2 at 1.86, 2 at 1.89 and 2 at 1.91 Å) [AlO₆ octahedron, angles 83 to 97°]. Al2 has 6 O at 1.86 to 2.00 Å [AlO₆ octahedron, angles 79 to 100°]. O1 has 1 Be at 1.56 Å and 3 Al (2 at 1.86 and 1 at 1.94 Å). O2 has 1 Be at 1.68 Å and 3 Al (1 at 1.86 and 2 at 1.89 Å). O3 has 1 Be at 1.64 Å and 3 Al (1 at 1.89, 1 at 1.91 and 1 at 2.00 Å). The shortest Be–Al distance is 2.50 Å, Al–Al 2.73 Å and Be–Be 3.29 Å.", "Formation energy: −3.268 eV per atom, from hcp Be (space group P6_3/mmc), fcc Al (space group Fm-3m) and O₂ molecules.", "Magnetism: no moments survive from a start with parallel spins.", "Band gap (r²SCAN+D3): 7.47 eV, direct, at Γ."]}, "run_times": {"this_calculation": ["r²SCAN+D3 single point (28 atoms, 48 k-points, spin-polarised): 30 s on 4 vCPUs (Intel Xeon).", "r²SCAN+D3 single point (28 atoms, 180 k-points): 7 s on 16 vCPUs (Intel Xeon).", "r²SCAN+D3 relaxation (28 atoms, 48 k-points, 5 steps): 12 s on 16 vCPUs (Intel Xeon).", "r²SCAN+D3 single point with band energies (28 atoms, 48 k-points, bands at 86 k-points): 9 s on 16 vCPUs (Intel Xeon).", "r²SCAN+D3 single point with band energies (28 atoms, 48 k-points, bands at 4 k-points): 10 s on 4 vCPUs (Intel Xeon).", "s-dftd3, D3 dispersion energies at several volumes (28 atoms): 1 s on 4 vCPUs (AMD EPYC).", "Together these used 10 vCPU-minutes."]}}